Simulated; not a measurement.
{"formula": "BaScTe3", "space_group": "C2/m", "property": "orbital make-up of the electronic states", "method": {"name": "r²SCAN+rVV10, with Löwdin's projections of the states", "program": "our DFT code", "known_error": "In our tests on 61 crystals, our DFT code and VASP agreed within 0.05 eV on a centre and 1 point on a share nine times in ten, but another choice of orbitals often changes a share by 10 to 60% of itself, and typically moves a centre by 0.1 eV, or by 0.3 for an early metal's d and 0.7 for a metal's p."}, "notes": ["Our DFT code projects the states on free atoms' orbitals, made orthogonal by Löwdin's method, and our own script averages over energy, so counts and shares are approximate.", "A shell's centre is the mean energy of the middle 80% of its filled states, over all its element's atoms, and its marks are the means around their 10% and 90% points. Its count includes its share of the bonds, so a formally empty shell has one too.", "Energies are from the valence-band top, and states are counted down to −17 eV. A shell may have gaps between its marks, so its centre is a mean and needn't be a level. Weight in a distant band can pull a mark far out, and the centre too.", "The shares of the highest filled and the lowest empty state are means over any states that are degenerate with them. Those within 0.3 eV can differ, since a flatter band nearby can outweigh that state.", "The rest of the states lies in shells that aren't named, such as most elements' outer s, or in no orbital, as between the atoms. Most metals' empty p shells aren't projected on, so their neighbours' counts and shares take in part of that weight.", "The empty d shell of Ba is projected on for the shares, and not for the counts.", "The d shells of Ba and Sc are wide enough to take in part of the neighbours' states, so their weight in the filled states can be too high.", "These states are calculated without spin–orbit coupling, which would split Ba 5p and Te 5p.", "The remaining notes are on the crystal's structure and ground state.", "Without spin–orbit coupling, a narrow gap in r²SCAN+rVV10 of a compound of Sb, Te, Hg or Tl can be too wide as well as too narrow."], "values": {"filled_shells": {"Ba 5p": {"electrons_per_atom": 6.0, "centre_eV": -13.19, "lower_mark_eV": -13.4, "upper_mark_eV": -12.6}, "Sc 3d": {"electrons_per_atom": 1.7, "centre_eV": -1.91, "lower_mark_eV": null, "upper_mark_eV": -0.8}, "Te 5s": {"electrons_per_atom": 1.8, "centre_eV": -10.27, "lower_mark_eV": -12.0, "upper_mark_eV": -8.8}, "Te 5p": {"electrons_per_atom": 4.8, "centre_eV": -1.86, "lower_mark_eV": -3.8, "upper_mark_eV": -0.6}}, "shares_within_0.3_eV_of_the_valence_band_top_percent": {"Te 5p": 87, "Ba 5d": 7, "Sc 3d": 3, "Te 5s": 1, "the rest": 2}, "shares_within_0.3_eV_of_the_conduction_band_bottom_percent": {"Sc 3d": 48, "Te 5p": 39, "Ba 5d": 5, "Te 5s": 3, "the rest": 5}, "shares_of_the_highest_filled_state_percent": {"Te 5p": 89, "Ba 5d": 5, "Sc 3d": 3, "Te 5s": 1, "the rest": 2}, "shares_of_the_lowest_empty_state_percent": {"Sc 3d": 46, "Te 5p": 39, "Ba 5d": 6, "Te 5s": 5, "the rest": 5}}, "structure": {"cell": {"a": 14.645, "b": 6.068, "c": 8.495, "beta": 106.07}, "sites": [["Ba", "4i", 0.1111, 0, 0.3436], ["Sc", "4i", 0.3444, 0, 0.0954], ["Te", "4i", 0.1479, 0, 0.9289], ["Te", "4i", 0.3512, 0, 0.4251], ["Te", "4i", 0.448, 0, 0.832]], "relaxed_in": "r²SCAN+rVV10", "starting_structure": "a calculated one from the Alexandria database"}, "ground_state": {"method": "r²SCAN+rVV10", "program": "our DFT code", "energy_above_hull_meV_per_atom": 137, "magnetic_order": "none"}, "notes_on_the_results": {"notes": ["Part of Sc 3d lies far down, among the s bands, which pull its lower mark down to −6.4 eV, so that isn't given as a value.", "The highest energy at which Ba 5p holds most of the states is −13.07 eV, and the next band begins 0.90 eV above that."]}, "run_times": {"this_property": ["Our DFT code, r²SCAN+rVV10 single point with density of states, 2 runs (10 atoms, 75 k-points, 700-point k-mesh for the density of states): 32 to 48 s each on 16 vCPUs (AMD EPYC).", "Of these, the runs added for the analysis of the shells (methods run: r²SCAN+rVV10) used 8.5 vCPU-minutes.", "Of these, the runs added for the analysis of the band edges (methods run: r²SCAN+rVV10) used 13 vCPU-minutes.", "A calculation may also rest on runs that weren't added for it."]}}